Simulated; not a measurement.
{"formula": "CuAlSnS4", "space_group": "Imma", "property": "Seebeck coefficient against doping and temperature", "of": {"carriers": "holes"}, "method": {"name": "Boltzmann equation at a constant relaxation time, on r²SCAN's bands with spin–orbit coupling", "program": "The DFT code and BoltzTraP2 26.3.1", "known_error": "In our tests on 18 doped crystals with gaps under 1 eV in r²SCAN, it missed 76 measured coefficients by 24 μV/K in the median, and nine in ten by under 100."}, "notes": ["BoltzTraP2 interpolated the bands from 434 k-points that symmetry leaves distinct, and misses further points near the edges by about 2 meV.", "Each mass is that of one parabolic band with as many holes and the same conductivity or Seebeck coefficient. Those are of the holes alone, and count the undoped crystal's own among them.", "The values without an axis are for grains of all orientations side by side.", "While one sign of carrier conducts, the coefficient depends on how the relaxation time changes with energy, and not on its length. The second set of values has scattering in proportion to the density of states, which in doped crystals missed measurements by more, nearly always falling short, and sometimes had the wrong sign.", "Doping only moves the Fermi level in the static crystal's bands, which is crude at 10²¹ per cm³. Phonon drag and polarons are left out, and whether the crystal can be so doped or so heated isn't calculated.", "The remaining notes are on the crystal's structure and ground state.", "r²SCAN puts Cu's and Ag's filled d levels too high, so such a compound's gap is typically 0.6 to 1.1 eV too narrow, and can close."], "caution": "Some of these results are doubtful; see the notes after them.", "structure": {"cell": {"a": 7.151, "b": 7.288, "c": 10.189}, "sites": [["Cu", "4e", 0, 0.25, 0.6333], ["Al", "4c", 0.25, 0.25, 0.25], ["Sn", "4a", 0, 0, 0], ["S", "8h", 0, 0.0212, 0.2492], ["S", "8i", 0.2493, 0.25, 0.4903]], "relaxed_in": "r²SCAN", "starting_structure": "a calculated one from the Materials Project"}, "values": {"net_doping_per_cm3": [1e+18, 1e+19, 1e+20, 1e+21], "seebeck_coefficient_microvolt_per_K": {"300 K": [700, 501, 304, 117], "600 K": [744, 565, 367, 171], "900 K": [-76, 475, 400, 204]}, "seebeck_coefficient_with_scattering_by_density_of_states_microvolt_per_K": {"300 K": [663, 465, 269, 92], "600 K": [562, 535, 339, 145], "900 K": [-484, -59, 362, 178]}, "seebeck_coefficient_by_axis_microvolt_per_K": {"a": {"300 K": [692, 494, 296, 107], "600 K": [738, 556, 358, 163], "900 K": [-61, 475, 394, 199]}, "b": {"300 K": [716, 518, 322, 140], "600 K": [764, 587, 389, 192], "900 K": [-85, 487, 418, 221]}, "c": {"300 K": [698, 500, 302, 111], "600 K": [736, 557, 359, 162], "900 K": [-83, 464, 390, 194]}}, "conductivity_over_relaxation_time_1e18_per_ohm_m_s": {"300 K": [0.028, 0.28, 2.8, 24], "600 K": [0.022, 0.21, 2.1, 19], "900 K": [0.11, 0.19, 1.7, 15]}, "conductivity_over_relaxation_time_by_axis_1e18_per_ohm_m_s": {"a": {"300 K": [0.033, 0.33, 3.2, 26], "600 K": [0.023, 0.23, 2.3, 20], "900 K": [0.11, 0.2, 1.7, 16]}, "b": {"300 K": [0.019, 0.18, 1.8, 18], "600 K": [0.017, 0.17, 1.7, 16], "900 K": [0.099, 0.16, 1.4, 14]}, "c": {"300 K": [0.033, 0.33, 3.3, 28], "600 K": [0.025, 0.24, 2.4, 21], "900 K": [0.13, 0.21, 1.8, 16]}}, "undoped_seebeck_coefficient_microvolt_per_K": {"600 K": -182, "900 K": -192}, "undoped_seebeck_coefficient_with_scattering_by_density_of_states_microvolt_per_K": {"600 K": -698, "900 K": -492}, "undoped_seebeck_coefficient_by_axis_microvolt_per_K": {"a": {"600 K": -150, "900 K": -178}, "b": {"600 K": -213, "900 K": -203}, "c": {"600 K": -189, "900 K": -196}}, "undoped_conductivity_over_relaxation_time_1e18_per_ohm_m_s": {"600 K": 0.0046, "900 K": 0.12}, "undoped_conductivity_over_relaxation_time_by_axis_1e18_per_ohm_m_s": {"a": {"600 K": 0.0047, "900 K": 0.12}, "b": {"600 K": 0.0037, "900 K": 0.11}, "c": {"600 K": 0.0053, "900 K": 0.13}}, "undoped_carriers_of_each_sign_per_cm3": {"600 K": 7.6e+16, "900 K": 2.2e+18}, "fermi_level_below_the_valence_band_top_eV": {"300 K": [-0.15, -0.09, -0.03, 0.05], "600 K": [-0.36, -0.24, -0.12, 0.02], "900 K": [-0.51, -0.4, -0.23, -0.03]}, "conductivity_mass_in_electron_masses": {"300 K": [1.0, 1.0, 1.0, 1.2], "600 K": [1.3, 1.3, 1.3, 1.5], "900 K": [1.7, 1.7, 1.7, 1.9]}, "seebeck_mass_in_electron_masses": {"300 K": [4.9, 4.9, 4.9, 4.3], "600 K": [4.0, 4.0, 4.0, 3.7], "900 K": [3.5, 3.5, 3.5, 3.3]}, "highest_power_factor_over_relaxation_time_1e10_W_per_m_K2_s": {"300 K": 38, "600 K": 56, "900 K": 63}, "doping_at_that_power_factor_per_cm3": {"300 K": 5e+20, "600 K": 8e+20, "900 K": 1e+21}, "seebeck_coefficient_at_that_power_factor_microvolt_per_K": {"300 K": 173, "600 K": 187, "900 K": 204}, "gap_of_these_bands_eV": 0.85}, "ground_state": {"method": "r²SCAN", "program": "dft", "energy_above_hull_meV_per_atom": 0, "magnetic_order": "none"}, "notes_on_the_results": {"notes": ["The undoped crystal's own electrons and holes change the coefficient by 10 μV/K or more up to 10¹⁸ per cm³ at 600 K and up to 10¹⁹ at 900 K, and the second set's often at heavier doping and lower temperature too. Those values, of which some even have their sign reversed, hang on the gap, and on giving electrons and holes the same relaxation time. r²SCAN usually makes a gap too narrow. HSE06 gives these bands a gap of 1.46 eV.", "The bands have a gap of 0.85 eV, against a gap of 0.86 eV without spin–orbit coupling.", "Within 0.3 eV of their top, the valence bands have maxima at a point near k = (0.2, 0.15, 0.35) (8 valleys), at Γ (one valley), at a point near k = (0.4, 0, 0.03) (2 valleys, 0.04 eV lower), at Γ (one valley, 0.06 eV lower) and further off at other points. Here k is in the reciprocal axes of the conventional cell. Valleys with a barrier of under 15 meV between them count as one.", "The undoped values hang on the gap, and the coefficient above all on the assumption that electrons and holes have the same relaxation time. At 600 K they hold only for a perfect crystal, since a real one's defects can outnumber so few carriers. At 300 K the gap is too wide for the sums to give them.", "The highest power factor is sought among the dopings of 10¹⁷ to 10²¹ per cm³ that give the coefficient the carriers' own sign, and leave the Fermi level within 0.5 eV of the gap. At 900 K it is still rising at one of those limits."]}, "run_times": {"this_property": ["r²SCAN+SOC single point with band energies, 3 runs (14 atoms, 4×4×4 k-mesh): from 16 s (bands at 30 k-points) to 61 s (bands at 261 k-points) on 16 vCPUs (AMD EPYC), summing to 2.2 min.", "BoltzTraP2, band interpolation and Boltzmann transport (14 atoms, 11 bands, 434 irreducible k-points): 4 s on 4 vCPUs (AMD EPYC).", "BoltzTraP2, band interpolation and search for valleys (14 atoms, 11 bands, 434 irreducible k-points): 3 s on 4 vCPUs (AMD EPYC).", "Together these used 36 vCPU-minutes."]}}